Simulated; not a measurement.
{"material": "HfO2 with Ba on 3.12% of the cation sites and compensating vacancies on 1.56% of the O sites, as a (001) film at -1% biaxial strain", "series": ["Fluorite oxides with 1 Ba on cation sites and 1 anion vacancy, in a cell of 32 formula units, as a (001) film at -1% strain: the host changes", "HfO2 with 1 X on cation sites and 1 anion vacancy, in a cell of 32 formula units, as a (001) film at -1% strain: the element X changes", "HfO2 with 1 Ba on cation sites and 1 anion vacancy, in a cell of 32 formula units, as a (001) film: the strain changes"], "method": "Plane-wave PAW DFT in our DFT code, with static nuclei, in a neutral periodic cell of 32 formula units, Hf31BaO63. Structures were searched with the learned potential PET-MAD, which also proposed the steps, and relaxed on r²SCAN+rVV10's forces at the k-point (¼, ¼, ¼). Values in r²SCAN, PBEsol and LDA are each relaxed again in that functional, on its own lattice, and HSE06's are single points on the r²SCAN+rVV10 structures. Energies, gaps and charges are taken on four k-points that include Γ, after a search for lower electronic states, which also tries spin in the main method, and in the others if the gap is narrow. A gap is between the last filled and the first empty level there, a defect's included. The smooth cutoff is centred at 570 eV, or 510 eV in HSE06. The film is a bulk cell with no surfaces, whose plane is held at this strain from the same composition's stress-free polar phase (positive is tensile). It can stretch and shear out of that plane. The polar phase's long axis is a, its polar and spacer layers alternate along b, and its polar axis is c. Space groups are those of the pure oxides. The starting state was tested for a plateau by relaxing its atoms further, towards 0.001 eV/Å, and then its cell if they moved, and any fall of over 0.5 meV per formula unit was kept. The reversed states and any minimum on a route weren't tested so. The cations are in one fixed quasi-random arrangement. Coordinations are Hoppe's effective ones, with their weighted bond lengths. The dopants' and vacancies' sites aren't searched again in the reversed state, so it can differ in energy. Uniform reversal is a climbing elastic band on which the rows of anions along c are held in step, as is the ions' net shift along a and b. The atoms are otherwise free. A barrier is its top over the starting state. That top wasn't tested for a second unstable direction, so a lower way may lie beside it. The polarisation is half the charge that a reversal moves along c, by Berry phases. Those phases, and the images' and the reversed state's energies, are at (¼, ¼, ¼). The steepest slope is the field along c at which the band's own path would run downhill throughout. Nothing is relaxed in a field, so it only estimates the intrinsic coercive field. Real films switch by nuclei and moving walls, at lower fields. The free path holds no atoms, and its barrier depends on the cell's size. It was searched with PET-MAD, on which its way between the saddles rests. The other methods have only the saddle that is highest in the main one.", "known_errors": ["The checks against measurements give mean differences, for r²SCAN+rVV10 unless another method is named. Our marks were set beforehand. A value's is in brackets, and changes between compositions or stresses have to be within 50% of their size, with 80% going the right way.", "The polarisation by the tetragonal route, against spontaneous ones inferred from Y-doped HfO2 films: 12% off on 3 values (mark 20%). This met our marks.", "That polarisation, against √3 times the remanent one of (111) HfO2 films with Ce, Y or Zr: 2.1 times as large on 5 values (mark 20%); the changes are 46% off; 2 of 2 go the right way. This missed our marks. A remanent value counts only the part of a film that is polar and switches.", "The steepest slope of a uniform reversal's energy against its polarisation, on the route where it's least, against the coercive fields along c of (111) HfO2 films with Ce, Y or Zr: 7.7 times as large on 5 values (mark 50%). This missed our marks. Films switch by nuclei and moving walls.", "Barriers have no measured values. Other dopants weren't checked, nor the effects of vacancies or strain.", "VASP's r²SCAN+rVV10 differs by 4% on 22 barriers (of 74 meV per formula unit on average).", "In undoped crystals, on 24 barriers (of 106 meV per formula unit on average), the differences from the RPA are 5% for r²SCAN+rVV10, 7% for r²SCAN, 5% for PBEsol, 9% for LDA and 12% for HSE06.", "The free path is searched twice, the second time harder, and the lower sound one is kept. ", "Our DFT code warns that the Berry phases' mesh is coarse, but 2×2×4 k-points changed 15 polarisations by 0.3% at most.", "Another quasi-random arrangement of the dopants changed 48 uniform barriers by 11% on average, and 37 meV per formula unit at most."], "doubts": ["Some of these results are doubtful; see the notes after them."], "starting_state": {"r²SCAN+rVV10": {"a_b_c_A": [5.2, 4.969, 5.103], "angles_deg": [90.1, 90.2, 90.0], "volume_per_cation_site_A3": 32.97, "by_element": {"Ba": {"coordination": 6.9, "bond_A": 2.581, "bader_charge_e": 1.52}, "Hf": {"coordination": 6.7, "bond_A": 2.121, "bader_charge_e": 2.72}, "O": {"coordination": 3.3, "bond_A": 2.121, "bader_charge_e": -1.36}}, "mean_anion_shifts_from_fluorite_A": {"tetragonal_along_a": 0.344, "polar_along_c": 0.298, "antipolar_along_c": 0.299}, "mean_stress_in_the_plane_GPa": -4.7}, "gap_eV": {"r²SCAN+rVV10": 4.55, "HSE06": 5.63}}, "uniform_reversal": {"by the tetragonal structure": {"motion": "The threefold oxygens go back through their fluorite sites, and the same layers end polar.", "barrier_meV_per_formula_unit": {"r²SCAN+rVV10": 97.7, "r²SCAN": 93.9, "PBEsol": 87.6, "LDA": 88.0, "HSE06": 87.9}, "polarisation_uC_per_cm2": {"r²SCAN+rVV10": 50.9, "r²SCAN": 49.3, "PBEsol": 51.1, "LDA": 53.0}, "steepest_slope_as_a_field_there_and_back_MV_per_cm": {"r²SCAN+rVV10": [17.7, 9.6], "r²SCAN": [17.1, 9.4], "PBEsol": [16.8, 9.1], "LDA": [16.7, 9.2]}, "reversed_state's_energy_meV_per_formula_unit": {"r²SCAN+rVV10": 58.9, "r²SCAN": 55.4, "PBEsol": 50.8, "LDA": 53.5}, "r²SCAN+rVV10": {"band": "It began as a straight one by the undistorted tetragonal structure, since a band by way of the relaxed tetragonal minimum was higher.", "anions'_mean_travel_against_the_cations_A": 0.535, "effective_charge_of_an_anion_over_that_travel_e": -1.99, "images": {"charge_switched_uC_per_cm2": [0.0, 6.0, 12.4, 19.6, 28.1, 37.6, 48.3, 58.0, 65.4, 77.6, 87.6, 95.4, 101.7], "energy_meV_per_formula_unit": [0.0, 8.1, 28.7, 54.4, 77.7, 90.6, 95.2, 97.0, 97.6, 93.9, 80.8, 65.7, 58.9], "largest_force_left_eV_per_A": 0.06}}, "top": {"r²SCAN+rVV10": {"a_b_c_A": [5.2, 4.969, 5.112], "angles_deg": [90.5, 89.4, 90.0], "volume_per_cation_site_A3": 33.02, "by_element": {"Ba": {"coordination": 7.2, "bond_A": 2.54, "bader_charge_e": 1.52}, "Hf": {"coordination": 6.4, "bond_A": 2.118, "bader_charge_e": 2.73}, "O": {"coordination": 3.2, "bond_A": 2.12, "bader_charge_e": -1.37}}, "mean_anion_shifts_from_fluorite_A": {"tetragonal_along_a": 0.279, "polar_along_c": -0.042, "antipolar_along_c": -0.034}, "mean_stress_in_the_plane_GPa": -6.0}, "gap_eV": {"r²SCAN+rVV10": 4.52, "HSE06": 5.64}}}, "with the layers changing roles": {"motion": "The spacer layers turn polar as the polar ones turn into spacers. Halfway is the Pbcn structure, or the tetragonal one where the antipolar shift vanishes.", "barrier_meV_per_formula_unit": {"r²SCAN+rVV10": 96.2, "r²SCAN": 91.6, "PBEsol": 86.8, "LDA": 89.0, "HSE06": 86.6}, "polarisation_uC_per_cm2": {"r²SCAN+rVV10": 52.4, "r²SCAN": 50.6, "PBEsol": 52.6, "LDA": 55.0}, "steepest_slope_as_a_field_there_and_back_MV_per_cm": {"r²SCAN+rVV10": [16.8, 14.8], "PBEsol": [15.3, 13.8], "LDA": [15.8, 13.8]}, "reversed_state's_energy_meV_per_formula_unit": {"r²SCAN+rVV10": 35.9, "r²SCAN": 32.7, "PBEsol": 32.4, "LDA": 35.8}, "no_field": "In r²SCAN the band takes another way, or is too irregular for one.", "antipolar_shift_near_halfway_A": {"r²SCAN+rVV10": 0.06, "r²SCAN": 0.06, "PBEsol": 0.05, "LDA": 0.03}, "r²SCAN+rVV10": {"anions'_mean_travel_against_the_cations_A": 0.552, "effective_charge_of_an_anion_over_that_travel_e": -1.98, "images": {"charge_switched_uC_per_cm2": [0.0, 2.7, 6.3, 10.5, 16.3, 23.8, 33.5, 45.9, 61.6, 71.2, 86.1, 96.5, 104.9], "energy_meV_per_formula_unit": [0.0, 1.6, 8.2, 20.4, 40.2, 64.0, 83.0, 89.1, 92.6, 96.0, 79.5, 49.5, 35.9], "largest_force_left_eV_per_A": 0.03}}, "top": {"r²SCAN+rVV10": {"a_b_c_A": [5.2, 4.969, 5.116], "angles_deg": [90.5, 89.2, 90.0], "volume_per_cation_site_A3": 33.04, "by_element": {"Ba": {"coordination": 7.1, "bond_A": 2.543, "bader_charge_e": 1.53}, "Hf": {"coordination": 6.4, "bond_A": 2.115, "bader_charge_e": 2.73}, "O": {"coordination": 3.2, "bond_A": 2.117, "bader_charge_e": -1.37}}, "mean_anion_shifts_from_fluorite_A": {"tetragonal_along_a": 0.284, "polar_along_c": -0.068, "antipolar_along_c": 0.096}, "mean_stress_in_the_plane_GPa": -6.2}, "gap_eV": {"r²SCAN+rVV10": 4.65, "HSE06": 5.77}}}, "across the cation planes": {"motion": "The threefold oxygens go on through a plane of cations, by the Pbcm structure. That moves charge the opposite way to the other two routes.", "barrier_meV_per_formula_unit": {"r²SCAN+rVV10": 152.9, "r²SCAN": 163.9, "PBEsol": 151.6, "LDA": 148.8, "HSE06": 173.7}, "polarisation_uC_per_cm2": {"r²SCAN+rVV10": 63.9, "r²SCAN": 65.2, "PBEsol": 64.1, "LDA": 64.0}, "steepest_slope_as_a_field_there_and_back_MV_per_cm": {"r²SCAN+rVV10": [21.3, 19.5], "r²SCAN": [21.9, 20.0], "PBEsol": [21.9, 19.9], "LDA": [23.5, 20.8]}, "reversed_state's_energy_meV_per_formula_unit": {"r²SCAN+rVV10": -0.1, "r²SCAN": -0.1, "PBEsol": -0.1, "LDA": -0.2}, "r²SCAN+rVV10": {"anions'_mean_travel_against_the_cations_A": 0.66, "effective_charge_of_an_anion_over_that_travel_e": -2.02, "images": {"charge_switched_uC_per_cm2": [0.0, 7.6, 18.0, 30.1, 44.5, 60.7, 79.1, 95.0, 108.8, 120.0, 127.8], "energy_meV_per_formula_unit": [0.0, 11.1, 49.3, 100.7, 140.8, 152.7, 142.2, 101.9, 48.2, 11.0, -0.1], "largest_force_left_eV_per_A": 0.04}}, "top": {"r²SCAN+rVV10": {"a_b_c_A": [5.2, 4.969, 5.046], "angles_deg": [90.6, 90.1, 90.0], "volume_per_cation_site_A3": 32.59, "by_element": {"Ba": {"coordination": 7.3, "bond_A": 2.61, "bader_charge_e": 1.51}, "Hf": {"coordination": 6.3, "bond_A": 2.115, "bader_charge_e": 2.71}, "O": {"coordination": 3.1, "bond_A": 2.108, "bader_charge_e": -1.36}}, "mean_anion_shifts_from_fluorite_A": {"tetragonal_along_a": 0.373, "polar_along_c": 0.605, "antipolar_along_c": 0.607}, "mean_stress_in_the_plane_GPa": -1.9}, "gap_eV": {"r²SCAN+rVV10": 4.1, "HSE06": 5.17}}}}, "easiest_uniform_route": {"r²SCAN+rVV10": "with the layers changing roles or by the tetragonal structure (within 2 meV)", "r²SCAN": "with the layers changing roles", "PBEsol": "with the layers changing roles or by the tetragonal structure (within 2 meV)", "LDA": "by the tetragonal structure or with the layers changing roles (within 2 meV)", "HSE06": "with the layers changing roles or by the tetragonal structure (within 2 meV)"}, "lowest_free_path_found": {"search": "PET-MAD relaxed 14 paths, towards 3 reversed states. The one that was kept, by its r²SCAN+rVV10 top, began as the route across the cation planes, taken by single rows of oxygen. It has 7 high summits in PET-MAD, of which r²SCAN+rVV10 refined 1.", "barrier_meV_per_formula_unit": {"r²SCAN+rVV10": 33.7, "r²SCAN": 34.3, "PBEsol": 32.0, "LDA": 33.8, "HSE06": 35.8}, "PET-MAD": {"deepest_well_on_the_way_under_both_polar_states_meV_per_formula_unit": 34}, "r²SCAN+rVV10": {"barrier_eV_per_cell": 1.08, "barrier_over_the_lowest_uniform_one": 0.35, "rows_of_oxygen_at_the_top": {"under a fifth of the way": 7, "on their way": 1, "over four fifths of the way": 0}}, "top": {"r²SCAN+rVV10": {"a_b_c_A": [5.2, 4.969, 5.112], "angles_deg": [88.8, 90.1, 90.0], "volume_per_cation_site_A3": 33.02, "by_element": {"Ba": {"coordination": 6.9, "bond_A": 2.585, "bader_charge_e": 1.52}, "Hf": {"coordination": 6.6, "bond_A": 2.119, "bader_charge_e": 2.72}, "O": {"coordination": 3.3, "bond_A": 2.117, "bader_charge_e": -1.36}}, "mean_anion_shifts_from_fluorite_A": {"tetragonal_along_a": 0.341, "polar_along_c": 0.369, "antipolar_along_c": 0.376}, "mean_stress_in_the_plane_GPa": -4.0}, "gap_eV": {"r²SCAN+rVV10": 4.53, "HSE06": 5.61}}}, "changes": {"from": "HfO2 with Ba on 3.12% of the cation sites and compensating vacancies on 1.56% of the O sites, as a (001) film at 0% biaxial strain", "the barrier to uniform reversal by the tetragonal structure, in meV per formula unit": {"r²SCAN+rVV10": 19.0, "r²SCAN": 20.5, "PBEsol": 17.7, "LDA": 15.2, "HSE06": 17.4, "methods_agree_on_the_sign": "yes"}, "the barrier to uniform reversal with the layers changing roles, in meV per formula unit": "Not compared, as the two cases' bands pass by different structures halfway.", "the barrier to uniform reversal across the cation planes, in meV per formula unit": {"r²SCAN+rVV10": -7.3, "r²SCAN": -8.2, "PBEsol": -8.6, "LDA": -7.9, "HSE06": -12.2, "methods_agree_on_the_sign": "yes"}, "the barrier on the lowest free path found, in meV per formula unit": {"r²SCAN+rVV10": -2.9, "r²SCAN": -3.2, "PBEsol": -2.5, "LDA": -2.0, "HSE06": -3.2, "methods_agree_on_the_sign": "too close to tell"}, "the polarisation that reverses by the tetragonal structure, in μC/cm²": {"r²SCAN+rVV10": 2.3, "r²SCAN": 2.6, "PBEsol": 2.2, "LDA": 2.4, "methods_agree_on_the_sign": "yes"}, "the polarisation that reverses across the cation planes, in μC/cm²": {"r²SCAN+rVV10": -1.0, "r²SCAN": -1.1, "PBEsol": -0.8, "LDA": -0.5, "methods_agree_on_the_sign": "yes"}}, "r²SCAN+rVV10_structure_at_the_top_with_the_layers_changing_roles": {"cell_A": [[10.401, 0.0, 0.0], [0.0, 9.938, 0.0], [0.145, -0.093, 10.23]], "fractional_positions": {"Ba": "0.9815 0.9753 0.9951", "Hf": "0.0093 0.0002 0.5295; 0.9850 0.2422 0.2662; 0.9929 0.2668 0.7798; 0.0131 0.4996 0.0350; 0.0087 0.4915 0.5206; 0.9878 0.7564 0.2798; 0.0197 0.7322 0.7569; 0.2324 0.9975 0.2698; 0.2498 0.0066 0.7655; 0.2532 0.2465 0.0261; 0.2566 0.2566 0.5215; 0.2427 0.4982 0.2756; 0.2505 0.4963 0.7824; 0.2622 0.7546 0.0298; 0.2565 0.7571 0.5225; 0.5066 0.0043 0.0229; 0.5051 0.9941 0.5243; 0.4877 0.2477 0.2712; 0.4946 0.2536 0.7695; 0.5036 0.5006 0.0248; 0.5067 0.4931 0.5257; 0.4953 0.7522 0.2774; 0.4989 0.7434 0.7633; 0.7376 0.0065 0.2721; 0.7442 0.0227 0.7609; 0.7462 0.2572 0.0305; 0.7609 0.2649 0.5295; 0.7407 0.4979 0.2811; 0.7535 0.5168 0.7838; 0.7451 0.7463 0.0364; 0.7620 0.7630 0.5313", "O": "0.1479 0.1215 0.1374; 0.0791 0.1128 0.3777; 0.1655 0.1069 0.6121; 0.1079 0.1275 0.8548; 0.0998 0.3673 0.1528; 0.1475 0.3725 0.4006; 0.1081 0.3692 0.6465; 0.1494 0.3708 0.9017; 0.1651 0.6066 0.1288; 0.0902 0.6187 0.3865; 0.1565 0.6204 0.6435; 0.1021 0.6126 0.8881; 0.1153 0.8522 0.1606; 0.1453 0.8740 0.4061; 0.1115 0.8718 0.6474; 0.1724 0.8593 0.8837; 0.4009 0.1409 0.1272; 0.3324 0.1407 0.3742; 0.4046 0.1321 0.6348; 0.3517 0.1286 0.8867; 0.3506 0.3845 0.1474; 0.3974 0.3829 0.4008; 0.3569 0.3781 0.6513; 0.4003 0.3792 0.8987; 0.4087 0.6414 0.1350; 0.3393 0.6381 0.3817; 0.4034 0.6288 0.6334; 0.3561 0.6292 0.8872; 0.3558 0.8920 0.1451; 0.3945 0.8821 0.4000; 0.3632 0.8758 0.6477; 0.4284 0.8743 0.8968; 0.6424 0.1211 0.1366; 0.5785 0.1075 0.3768; 0.6479 0.1300 0.6267; 0.5981 0.1306 0.8842; 0.5983 0.3700 0.1484; 0.6458 0.3659 0.4011; 0.6092 0.3806 0.6545; 0.6527 0.3909 0.9039; 0.6506 0.6124 0.1448; 0.5873 0.6129 0.3875; 0.6560 0.6299 0.6442; 0.6073 0.6399 0.8984; 0.5978 0.8673 0.1416; 0.6473 0.8666 0.3987; 0.6128 0.8809 0.6532; 0.7100 0.9041 0.9136; 0.8780 0.1372 0.1421; 0.8302 0.1383 0.3873; 0.9057 0.1436 0.6332; 0.8424 0.1586 0.8744; 0.8497 0.3860 0.1502; 0.8969 0.3802 0.4012; 0.8571 0.3924 0.6541; 0.9000 0.4079 0.8984; 0.9066 0.6360 0.1346; 0.8363 0.6365 0.3881; 0.9093 0.6365 0.6276; 0.8571 0.6771 0.8779; 0.8408 0.8665 0.1675; 0.8960 0.8833 0.4093; 0.8666 0.8869 0.6658"}}, "notes_on_the_results": {"doubts": ["In PET-MAD the free path passes through a structure 34 meV per formula unit below both polar states. The barrier that is given counts from the start, and the climb out of that structure is larger."]}, "run_times": ["tighter r²SCAN+rVV10 relaxations of the phases in our DFT code, 7 runs (95 atoms): 55 to 125 s each on 8 vCPUs (AMD EPYC, Intel Xeon).", "one route's r²SCAN+rVV10 relaxations and elastic bands in our DFT code, with starts and steps from PET-MAD, 4 runs (95 atoms): 719 to 1,619 s each on 8 vCPUs (AMD EPYC, Intel Xeon).", "a search for paths with PET-MAD, and its r²SCAN+rVV10 saddles in our DFT code, 2 runs (95 atoms): 1,609 to 1,686 s each on 16 vCPUs (AMD EPYC, Intel Xeon).", "r²SCAN+rVV10 single points in our DFT code, with a search for lower electronic states and Bader charges (95 atoms): 3,405 s on 8 vCPUs (Intel Xeon).", "the phases, bands and saddle relaxed again in r²SCAN, in our DFT code, with steps from PET-MAD (95 atoms): 2,835 s on 8 vCPUs (Intel Xeon).", "tighter r²SCAN relaxations of the phases in our DFT code (95 atoms): 556 s on 8 vCPUs (Intel Xeon).", "r²SCAN single points in our DFT code, with a search for lower electronic states (95 atoms): 1,444 s on 8 vCPUs (Intel Xeon).", "the phases, bands and saddle relaxed again in PBEsol, in our DFT code, with steps from PET-MAD (95 atoms): 1,611 s on 8 vCPUs (Intel Xeon).", "tighter PBEsol relaxations of the phases in our DFT code (95 atoms): 335 s on 8 vCPUs (Intel Xeon).", "PBEsol single points in our DFT code, with a search for lower electronic states (95 atoms): 354 s on 8 vCPUs (Intel Xeon).", "the phases, bands and saddle relaxed again in LDA, in our DFT code, with steps from PET-MAD (95 atoms): 3,009 s on 8 vCPUs (Intel Xeon).", "tighter LDA relaxations of the phases in our DFT code (95 atoms): 195 s on 8 vCPUs (AMD EPYC).", "LDA single points in our DFT code, with a search for lower electronic states (95 atoms): 193 s on 8 vCPUs (AMD EPYC).", "HSE06 single points in our DFT code, with a search for lower electronic states (95 atoms): 3,428 s on 16 vCPUs (AMD EPYC).", "r²SCAN+rVV10 single points in our DFT code, with a search for lower electronic states and Berry phases (95 atoms): 4,389 s on 8 vCPUs (Intel Xeon).", "r²SCAN single points in our DFT code, with a search for lower electronic states and Berry phases (95 atoms): 1,932 s on 8 vCPUs (AMD EPYC).", "PBEsol single points in our DFT code, with a search for lower electronic states and Berry phases (95 atoms): 961 s on 8 vCPUs (Intel Xeon).", "LDA single points in our DFT code, with a search for lower electronic states and Berry phases (95 atoms): 675 s on 8 vCPUs (Intel Xeon)."]}